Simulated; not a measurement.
{"formula": "HfTaSi", "space_group": "I4/mmm", "property": "plasma frequency and Fermi velocity", "method": {"name": "r²SCAN", "program": "The DFT code and BoltzTraP2 26.3.1", "known_error": "In our tests on 28 metals, its plasma frequencies missed the measured ones by 13% in the median and were mostly too high, most of all in the magnets Fe and FeSn, at 1.7 and 2.6 times the measured."}, "notes": ["BoltzTraP2 interpolated the bands from 180 irreducible k-points. The sums over the Fermi surface are at 300 K, without spin–orbit coupling. The plasma frequency is Drude's, unscreened. All electrons are taken to have one mean free path λ, which isn't calculated. Correlations that make electrons heavier are left out."], "caution": "The crystal's structure or ground state is in some doubt; see the notes after the results.", "values": {"plasma_frequency_eV": 4.38, "rms_fermi_velocity_1e5_m_per_s": 5.79, "resistivity_times_mean_free_path_1e-16_ohm_m2": 16.2, "lowest_plasma_frequency_eV": 3.73, "highest_plasma_frequency_eV": 4.67, "resistivity_times_mean_free_path_along_best_axis_1e-16_ohm_m2": 15.0, "resistivity_times_mean_free_path_along_worst_axis_1e-16_ohm_m2": 19.4}, "structure": {"cell": {"a": 3.821, "c": 14.558}, "sites": [["Hf", "4e", 0, 0, 0.1776], ["Ta", "4c", 0, 0.5, 0], ["Si", "4e", 0, 0, 0.3662]], "relaxed_in": "r²SCAN", "starting_structure": "a calculated one, made by putting other elements into a structure from the Materials Project or the Crystallography Open Database and relaxing it with the learned potential PET-OMat"}, "ground_state": {"method": "r²SCAN", "program": "dft", "energy_above_hull_meV_per_atom": 41, "magnetic_order": "none"}, "notes_on_the_results": {"notes": ["The plasma frequency is 4.67 eV in the ab plane and 3.73 along c, with a root mean square of 4.38. On their own k-mesh, these sums have 0.39 states per eV and atom at the Fermi level.", "The resistivity times λ is 15.0 × 10⁻¹⁶ Ω m² in the ab plane and 19.4 along c, with a harmonic mean of 16.2.", "The remaining notes are on the crystal's structure and ground state.", "The crystal lies 41 meV per atom above another structure of this formula, one from OQMD in space group Pnma."]}, "run_times": {"this_property": ["r²SCAN single point with band energies, 3 runs (6 atoms, 400 k-points): from 12 s (bands at 87 k-points) to 23 s (bands at 320 k-points) on 4 vCPUs (AMD EPYC), summing to 51 s.", "BoltzTraP2, band interpolation and Boltzmann transport, 2 runs (6 atoms, 4 bands): 5 s (87 irreducible k-points) and 6 s (180 irreducible k-points) on 4 vCPUs (Intel Xeon).", "Together these used 4.1 vCPU-minutes."]}}